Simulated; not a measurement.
{"formula": "ZnB2C8N8", "space_group": "P-3m1", "property": "band gap under pressure", "method": {"name": "r²SCAN+rVV10, from cells of slightly less and more volume with the shape and atoms relaxed, at 0 K", "program": "dft", "known_error": "In our tests of r²SCAN on nine mostly stiff crystals without moments, the gap's dE/d ln V was on average 1.0 eV from the measured one and its dE/dP 7 meV per GPa, though a soft crystal's error per GPa can be many times that."}, "notes": ["Its molecules, chains or layers are only weakly bound to one another, so the modulus, and any slope per GPa, is rough.", "The remaining notes are on the crystal's structure and ground state.", "The gap in r²SCAN+rVV10 is typically 20 to 30% too narrow, by our tests."], "structure": {"cell": {"a": 7.463, "c": 5.876}, "sites": [["Zn", "1a", 0, 0, 0], ["B", "2d", "1/3", "2/3", 0.3631], ["C", "2d", "1/3", "2/3", 0.6319], ["C", "6i", 0.2181, 0.7819, 0.2711], ["N", "2d", "1/3", "2/3", 0.828], ["N", "6i", 0.1347, 0.8653, 0.2042]], "relaxed_in": "r²SCAN+rVV10", "starting_structure": "a calculated one from the Materials Project"}, "values": {"gap_slope_with_pressure_meV_per_GPa": -136, "gap_slope_with_log_volume_eV": 2.85, "least_direct_gap_slope_with_log_volume_eV": 2.67, "hydrostatic_bulk_modulus_GPa": 21.0}, "ground_state": {"method": "r²SCAN+rVV10", "program": "dft", "energy_above_hull_meV_per_atom": 556, "band_gap_eV": 5.86, "magnetic_order": "none"}, "notes_on_the_results": {"notes": ["With 2% less and more volume (steps of 0.02 in ln V), and the shape and atoms relaxed, the pressure changes by +0.46 and −0.38 GPa, which is a bulk modulus of 21.0 GPa. Each 1% of volume changes a by 0.23% and c by 0.53%.", "The r²SCAN+rVV10 gap changes by −58 meV when squeezed and by +56 meV when stretched, so dE/d ln V is 2.85 eV and dE/dP is −135.6 meV per GPa.", "The least direct gap changes by −54 meV when squeezed and by +53 meV when stretched, so its dE/d ln V is 2.67 eV and its dE/dP is −127.3 meV per GPa."]}, "run_times": {"this_property": ["r²SCAN+rVV10 relaxation in a fixed cell, 7 runs (19 atoms, 175 k-points): from 8 s (1 step) to 12 s (4 steps) on 16 vCPUs (AMD EPYC), summing to 70 s.", "r²SCAN+rVV10 single point with band energies, 3 runs (19 atoms, 36 k-points, bands at 34 k-points): 6 s each on 16 vCPUs (AMD EPYC), summing to 18 s.", "Together these used 23 vCPU-minutes."]}}